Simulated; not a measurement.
{"formula": "Y3ZnAl", "space_group": "Cmcm", "property": "Bader charges", "method": {"name": "r²SCAN, with Bader's analysis of the density", "program": "our DFT code", "known_error": "In our tests on over 100 crystals, our DFT code's and VASP's mean charges of an element differed by 0.01 e in the median, and by about 0.3 e at most, in perchlorates, where our DFT code's match a calculation with all the electrons."}, "notes": ["Sites are numbered by element in the order of the structure's list, and are given only where an element's atoms differ by 0.05 e or more.", "A Bader charge is not an oxidation state: in a salt it's usually smaller, and in an alloy it also counts how the atoms share the space.", "Our own script averages the atoms' charges, and gives any maximum of the density on a bond between two like atoms of a non-metal or metalloid to those atoms."], "caution": "Some of these results are doubtful; see the notes after them.", "values": {"mean_charges_e": null}, "structure": {"cell": {"a": 5.074, "b": 19.58, "c": 5.111}, "sites": [["Y", "4c", 0, 0.0661, 0.25], ["Y", "4c", 0, 0.2496, 0.25], ["Y", "4c", 0, 0.4328, 0.25], ["Zn", "4c", 0, 0.6582, 0.25], ["Al", "4c", 0, 0.8409, 0.25]], "relaxed_in": "r²SCAN", "starting_structure": "a calculated one from the Alexandria database"}, "ground_state": {"method": "r²SCAN", "program": "our DFT code", "energy_above_hull_meV_per_atom": 27, "magnetic_order": "antiferromagnetic"}, "notes_on_the_results": {"notes": ["A run for this analysis departs from the ground state's: a moment differs by 0.27 μB. So one of the two isn't converged, or they are in different states. For that reason its figures, which follow, don't count as the crystal's values.", "Bader charges, in e, as each element's mean: Y +1.12, Zn −1.33 and Al −1.84.", "The density has maxima away from the nuclei, whose 0.20 electrons per formula unit belong to no atom.", "Where an element's atoms differ, their charges by site are: Y1 +1.00, Y2 +1.40 and Y3 +0.96.", "The atoms' regions have mean volumes, in Å³, of: Y 21.2, Zn 27.6 and Al 33.5.", "The remaining notes are on the crystal's structure and ground state.", "Only some starts reach its moments, and DFT often gives such a metal moments that the real one lacks, so this one's may not be real.", "Against the structure on which the magnetic orders were first compared, the lowest one's relaxation strains the crystal by up to 1.8% and shifts atoms by up to 0.07 Å."]}, "run_times": {"this_property": ["Our DFT code, r²SCAN single point with Bader charges, 2 runs (20 atoms, 192 k-points, spin-polarised): 1.7 to 2.5 min each on 16 vCPUs (AMD EPYC)."]}}